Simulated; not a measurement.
{"formula": "TiW7", "space_group": "P4/mmm", "property": "electron–phonon coupling and superconductivity", "method": {"name": "Harmonic phonons and their coupling to the electrons by linear response in r²SCAN, without spin–orbit coupling, and then the isotropic Eliashberg equations, with an assumed μ* of 0.13, the conventional value (arXiv:cond-mat/9604124), which we take at the phonons' root mean square energy", "program": "dft", "known_error": "In our tests on 39 superconductors it gave 0.3 to 5.5 times the measured transition temperature, and typically 1.3 times, on 20 its λ was typically 1.5 times the value inferred from experiment, and a few metals that hardly superconduct, or don't, got transitions of up to 12 K."}, "notes": ["The mesh of phonons stands for a supercell 13 Å wide. The electrons' smearing of 0.4 eV, with which the phonons were calculated, can hide a weak charge-density wave. For the sums over the Fermi surface, the phonons and their coupling were interpolated onto a much denser mesh.", "Spin–orbit coupling is left out, which may matter with W.", "A transition temperature of zero means that none was found down to 0.1 K."], "caution": "Some of these results are doubtful; see the notes after them.", "values": {"electron_phonon_coupling_lambda": 0.17, "lambda_by_the_element_that_moves": {"Ti": 0.02, "W": 0.15}, "three_lowest_branches_share_of_lambda_percent": 15, "most_strongly_coupled_share_of_the_zone_that_gives_half_of_lambda_percent": 34, "superconducting_temperature_K": 0.0, "superconducting_temperature_at_other_mu_star_K": {"0.10": 0, "0.16": 0}, "superconducting_temperature_anisotropic_K": 0.0, "sommerfeld_coefficient_with_phonon_enhancement_mJ_per_K2_per_mol_of_formula_units": 7.6, "states_of_both_spins_at_fermi_level_per_eV_per_atom": 0.34, "plasma_energy_eV": 6.1, "root_mean_square_fermi_speed_1e6_m_per_s": 0.81, "coupling_weighted_logarithmic_mean_phonon_energy_meV": 20, "coupling_weighted_root_mean_square_phonon_energy_meV": 23, "lambda_times_mean_square_phonon_energy_meV2": 88, "phonon_energy_below_which_half_of_lambda_lies_meV": 20, "highest_phonon_energy_meV": 39}, "structure": {"cell": {"a": 4.474, "c": 6.326}, "sites": [["Ti", "1a", 0, 0, 0], ["W", "1b", 0, 0, 0.5], ["W", "1c", 0.5, 0.5, 0], ["W", "1d", 0.5, 0.5, 0.5], ["W", "4i", 0, 0.5, 0.2507]], "relaxed_in": "r²SCAN", "starting_structure": "a calculated one from the Open Quantum Materials Database"}, "ground_state": {"method": "r²SCAN", "program": "dft", "energy_above_hull_meV_per_atom": 0, "magnetic_order": "none"}, "notes_on_the_results": {"notes": ["With an eighth of the points on the mesh for the Fermi surface, λ comes out within 1%. The full mesh's density of states is within 3% of the converged one. The phonons' own mesh wasn't refined. At q = (0.5, 0, 0), q = (0.5, 0, 0.5), q = (0.5, 0.5, 0) and q = (0.5, 0.5, 0.5) in the reciprocal axes of the cell that is given, where a distortion would double the primitive cell, the phonons are merely interpolated, so an instability there could be missed."]}, "run_times": {"this_property": ["r²SCAN single point, 2 runs (8 atoms): 7 s (72 k-points) and 14 s (720 k-points) on 4 vCPUs (Intel Xeon).", "r²SCAN relaxation, 2 runs (8 atoms): 6 s (294 k-points, 4 steps) and 36 s (720 k-points, 6 steps) on 4 vCPUs.", "r²SCAN DFPT electron–phonon coupling with its ground state, Boltzmann resistivity and Eliashberg equations (8 atoms, 486 k-points, 18-point q-mesh, 9,216-point fine k- and q-mesh): 32 min on 60 vCPUs (AMD EPYC).", "Together these used 32 vCPU-hours."]}}